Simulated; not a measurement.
{"step": "cyclo[CH2CH2CH2CH2CH]* → cyclo[CH2CH2CH2CHCH]* + H*", "face": "Ru(10-15)", "about": "Part of a network of reactions for the thermal atomic layer deposition of Ru on itself. The slab was cut from the crystal at rev-vdW-DF2's lattice (a = 2.711, c = 4.276 Å), and is 7.2 Å thick, with its lowest 50% of atoms held. It has narrow (0001) terraces, between steps of both close-packed sorts. In rev-vdW-DF2's tests of this slab with Cl, CO and an adatom, a finer k-mesh than the energies' moved an energy of adsorption by up to 0.01 eV (0.6%), a wider cell (where the site was the same) by 0.01 eV (0.6%), and more held layers by 0.13 eV (7.0%), where the percentages are of those energies' mean size.", "method": "Plane-wave PAW DFT in our DFT code. rev-vdW-DF2 made the structures and vibrations, from starts that learned potentials proposed, and r²SCAN+rVV10, optB88-vdW and RPBE are single points on those structures. optB88-vdW is close kin to rev-vdW-DF2, so their agreement shows little, and RPBE has no dispersion, so it binds large fragments too weakly. A star marks what is adsorbed. Each fragment is alone in its cell on a clean face, where a film that grows is crowded and rough. Energies are electronic, with no zero-point energy unless they say so. The slab is Ru80, with its lowest 40 atoms held, in a cell of 1.35 nm² by 25 Å, with a dipole correction. Its k-mesh is 2×2 shifted for structures and 3×3 for energies, which are extrapolated from a Gaussian smearing of 0.2 eV. Each energy had a search for lower electronic states. rev-vdW-DF2's also tested for a magnet, and the other methods have spin only where it found one. Wavenumbers are with the slab held still, so by the reduced mass the stretch of a bond to one of its atoms is too low, by up to about half where that atom is much the lighter. Reactants and products are each at their lowest found, and apart, from runs that aren't among those timed here. Atoms count as bonded within 1.22 times the sum of their covalent radii plus 0.1 Å, and hollows of different stacking aren't told apart.", "search": "The learned potential PET-MAD began 18 scans and 40 guesses with the bonds half made, and refined the lowest, which it also tried at 24 other places. Another learned potential climbed from 32 copies of the lowest tops. DFT tried 4 of the lowest paths, and a lower one may exist. Moves between sites and conformers are taken to be faster than the step. One calculator jumped between all these structures, which is the likely cause of any warning on its trajectory's energy.", "known_errors": ["Against 15 barriers of small molecules on Ru, Rh, Ir and NiAl, derived from measurements (three are those of functionals that match molecular beams, one of them RPBE), the mean absolute error was 0.41 eV (46% of the mean size) in rev-vdW-DF2, 0.50 (55%) in r²SCAN+rVV10, 0.35 (39%) in optB88-vdW and 0.16 (18%) in RPBE. On average rev-vdW-DF2 put the 7 from the gas 0.56 eV (77%) too low, the 5 splittings on the surface 0.29 eV (31%) too low and the 3 recombinations 0.28 eV (22%) too high. In rev-vdW-DF2, 29 differences between them of over 0.2 eV (0.87 on average) were 58% off, and 86% had the right sign. So rev-vdW-DF2 missed our pass mark (0.2 eV and 25%, with differences under 50% off and 85% right in sign). RPBE met it. Trends between faces are barely tested. No measured case had a halogen, a precursor or a large ligand, or was on Mo or a silicide.", "A random 162 steps were searched again on PET-MAD alone, about three times as hard and from another seed. In rev-vdW-DF2 its top was over 0.1 eV lower (about 14% of a typical barrier) in 24, and that much higher in 11. Only 10 of the lower ones were converged saddles that lead to the products, and those were at most 0.5 eV lower.", "As a test of the program alone, VASP made r²SCAN+rVV10 single points on the same structures for 1099 steps of smaller fragments without spin. Its barriers differed from our DFT code's by a mean 0.004 eV (0.6% of their mean size), and by at most 0.03."], "outcome": "The top is a saddle that was converged on DFT's forces, with a negative curvature along its mode. DFT relaxations from its two sides gave the structures before and after it. Those could stop at 0.05 eV/Å, so either may be a shelf and no true minimum.", "top_above_the_reactants_eV": {"rev-vdW-DF2": 0.07, "r²SCAN+rVV10": 0.07, "optB88-vdW": 0.09, "RPBE": 0.1, "range": "0.03 eV, of values near zero (0.02 eV without RPBE)"}, "reaction_energy_eV": {"rev-vdW-DF2": -0.54, "r²SCAN+rVV10": -0.62, "optB88-vdW": -0.52, "RPBE": -0.47, "range": "0.15 eV, 28% of their mean size (0.10 eV without RPBE)", "signs": "agree"}, "rates": {"about": "By transition-state theory, at kT/h over the highest in free energy of the top and the two sides, with no tunnelling, diffusion or count of equivalent paths. Where two fragments meet, a constant is per site, and is to be multiplied by both coverages. The adsorbate's atoms vibrate harmonically on a rigid slab, with imaginary modes and those under 50 cm⁻¹ raised to that, which understates the entropy of what is loosely bound.", "°C": [200, 300, 400], "forward": {"rev-vdW-DF2_zero_point_change_to_the_top_eV": -0.09, "rev-vdW-DF2_prefactor_over_the_top_at_300_°C_per_s": "6.0e+12", "log10_rate_constant_per_s": {"rev-vdW-DF2": [13.0, 13.0, 13.0], "r²SCAN+rVV10": [13.0, 13.0, 13.0], "optB88-vdW": [12.7, 12.8, 12.8], "RPBE": [12.6, 12.7, 12.8], "range": [0.4, 0.3, 0.2], "range_without_RPBE": [0.3, 0.2, 0.2]}}, "backward": {"rev-vdW-DF2_zero_point_change_to_the_top_eV": 0.01, "rev-vdW-DF2_prefactor_over_the_top_at_300_°C_per_s": "7.1e+12", "log10_rate_constant_per_s": {"rev-vdW-DF2": [6.2, 7.4, 8.2], "r²SCAN+rVV10": [5.4, 6.7, 7.6], "optB88-vdW": [6.2, 7.4, 8.2], "RPBE": [6.6, 7.7, 8.5], "range": [1.2, 1.0, 0.9], "range_without_RPBE": [0.8, 0.7, 0.6]}}}, "in_rev-vdW-DF2": {"apart": {"cyclo[CH2CH2CH2CH2CH]*": "C to 2 Ru; H to 1 Ru (×2); C to 1 Ru", "cyclo[CH2CH2CH2CHCH]*": "C to 1 Ru (×2); C to 2 Ru; H to 1 Ru", "H*": "H to 2 Ru"}, "along_the_path": {"before": {"eV_against_the_top_on_the_structures_mesh": -0.07, "parting_C3–H4_Å": 1.22, "bonded": "C to 2 Ru; H to 1 Ru (×2); C to 1 Ru"}, "top": {"eV_against_the_top_on_the_structures_mesh": 0.0, "parting_C3–H4_Å": 1.47, "bonded": "C to 2 Ru; C to 1 Ru; H to 1 Ru"}, "after": {"eV_against_the_top_on_the_structures_mesh": -0.41, "parting_C3–H4_Å": 2.43, "bonded": "C to 2 Ru; H to 1 Ru; C to 1 Ru; H to 3 Ru"}}, "at_the_top": {"bonds_to_the_slab_Å": {"C1–Ru(s)": [2.22, 2.3], "C3–Ru(s)": [2.26], "H4–Ru(s)": [1.72]}, "own_bonds_Å": {"C1–H2": 1.14, "C1–C3": 1.48, "C3–C6": 1.53, "C6–C9": 1.53, "C1–C12": 1.53, "C9–C12": 1.53}, "bader_charge_e": -0.23, "bader_charges_e": {"C1": -0.23, "C3": -0.1, "C6": 0.05, "C9": 0.03, "C12": 0.04}, "work_function_eV": {"clean": 4.87, "with_it": 4.32}, "d_band_centre_of_the_bonded_atoms_when_clean_eV": -1.32, "largest_move_of_a_slab_atom_Å": 0.1, "wavenumbers_cm-1": "751i 62 72 111 147 211 256 352 453 549 604 709 833 839 887 894 903 965 1003 1027 1049 1084 1126 1151 1172 1205 1227 1269 1293 1301 1416 1424 1434 1702 2519 2899 2910 2924 2947 2980 3003 3028", "structure_Å": "C1 0.00 0.00 1.68; H2 0.76 -0.83 1.87; C3 0.48 1.31 2.19; H4 0.57 2.43 1.25; H5 1.51 1.38 2.53; C6 -0.62 1.87 3.10; H7 -0.37 1.56 4.14; H8 -0.69 2.96 3.09; C9 -1.89 1.16 2.62; H10 -2.28 1.67 1.72; H11 -2.69 1.15 3.38; C12 -1.41 -0.24 2.24; H13 -2.08 -0.76 1.54; H14 -1.32 -0.88 3.14; Ru(s) 0.28 1.36 -0.06; Ru(s) 0.61 -1.31 -0.11"}}, "run_times": ["a search for a fragment's poses with the learned potential PET-MAD (94 atoms): 689 s on 16 vCPUs (AMD EPYC).", "a search for a step's saddles with the learned potential PET-MAD (94 atoms): 1,571 s on 16 vCPUs (Intel Xeon).", "rev-vdW-DF2 search for a saddle and its ends in our DFT code, with the learned potential PET-MAD choosing the steps, 2 runs (94 atoms): 522 to 1,003 s each on 16 vCPUs (AMD EPYC).", "rev-vdW-DF2 relaxation of a slab in our DFT code (80 atoms): 45 s on 16 vCPUs (AMD EPYC).", "rev-vdW-DF2 single point on a slab in our DFT code, with a search for lower electronic states, 3 runs (80 to 94 atoms): 31 to 557 s each on 16 vCPUs (AMD EPYC).", "r²SCAN+rVV10 single point on a slab in our DFT code, with a search for lower electronic states, 2 runs (80 to 94 atoms): 170 to 924 s each on 16 vCPUs (AMD EPYC, Intel Xeon).", "optB88-vdW single point on a slab in our DFT code, with a search for lower electronic states, 2 runs (80 to 94 atoms): 45 to 82 s each on 16 vCPUs (AMD EPYC).", "RPBE single point on a slab in our DFT code, with a search for lower electronic states, 2 runs (80 to 94 atoms): 39 to 128 s each on 16 vCPUs (AMD EPYC, Intel Xeon).", "searches for saddles and their ends with a learned potential, and not DFT (94 atoms): 12 s on one shared H100.", "rev-vdW-DF2 force constants of an adsorbate by finite differences in our DFT code, 3 runs (94 atoms): 888 to 1,057 s each on 16 vCPUs (Intel Xeon)."]}